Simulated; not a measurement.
{"formula": "K3ReClF6", "space_group": "P4/mbm", "property": "electronic permittivity and Born charges", "method": {"name": "HSE06 perturbation theory, with the ions held, on the structure from r²SCAN, in its magnetic order", "program": "dft", "known_error": "In our tests of HSE06 on 15 magnetic insulators, beside four in which it gave no value or didn't finish, the electronic permittivity was typically 6% from the measured one, and no crystal's mean error was much over 10%, except in two compounds of Eu, whose values were 20 and 51% too high, but no tested crystal had a moment on a 4d or 5d metal."}, "notes": ["The indices and the reflectance, at normal incidence, hold well below the gap and above the vibrations, and the polarisability is by Clausius and Mossotti's relation. A single permittivity is a mean over directions, and the single index and the reflectance follow from the mean electronic permittivity. The principal indices are listed lowest first, and the birefringence is their spread.", "Tensors have x along a and y in the plane of a and b, and a Born tensor is that of the atom at its site's listed position, with a row for each direction of the field. An element's sites are numbered in the structure's order.", "The values leave out spin–orbit coupling.", "The remaining notes are on the crystal's structure and ground state.", "With spin–orbit coupling a gap in r²SCAN is usually too narrow, so it needn't be nearer the real one than the gap without.", "The magnetic orders were compared without spin–orbit coupling, which is strong on Re, and can change which is lowest.", "r²SCAN can choose the wrong magnetic order, or give one to a crystal that really has none."], "caution": "Some of these results are doubtful; see the notes after them.", "structure": {"cell": {"a": 8.187, "c": 5.991}, "sites": [["K", "2a", 0, 0, 0], ["K", "4h", 0.178, 0.678, 0.5], ["Re", "2d", 0, 0.5, 0], ["Cl", "2b", 0, 0, 0.5], ["F", "4g", 0.1693, 0.6693, 0], ["F", "8k", 0.3859, 0.8859, 0.2427]], "relaxed_in": "r²SCAN", "starting_structure": "a calculated one from the Materials Project"}, "values": {"electronic_permittivity": 2.15, "refractive_index": 1.47, "principal_refractive_indices": [1.46, 1.46, 1.482], "birefringence": 0.022, "reflectance_below_the_gap": 0.036, "electronic_polarisability_Å3_per_formula_unit": 13.3, "electronic_permittivity_tensor": [[2.13, 0, 0], [0, 2.13, 0], [0, 0, 2.2]], "born_charges_e": [{"site": "K1", "mean": 1.18, "tensor": [[1.15, 0.04, 0], [-0.04, 1.15, 0], [0, 0, 1.23]]}, {"site": "K2", "mean": 1.19, "tensor": [[1.18, 0.03, 0], [0.03, 1.18, 0], [0, 0, 1.21]]}, {"site": "Re", "mean": 3.74, "tensor": [[3.57, 0.08, 0], [0.08, 3.57, 0], [0, 0, 4.07]]}, {"site": "Cl", "mean": -1.05, "tensor": [[-1.02, 0.03, 0], [-0.03, -1.02, 0], [0, 0, -1.12]]}, {"site": "F1", "mean": -1.01, "tensor": [[-1.2, -0.57, 0], [-0.57, -1.2, 0], [0, 0, -0.64]]}, {"site": "F2", "mean": -1.05, "tensor": [[-0.92, -0.27, 0.44], [-0.27, -0.92, 0.44], [0.44, 0.44, -1.33]]}]}, "ground_state": {"method": "r²SCAN", "program": "dft", "energy_above_hull_meV_per_atom": 22, "magnetic_order": "ferromagnetic", "kind_of_order_is_decided_in_this_method": false}, "notes_on_the_results": {"notes": ["The structure's stability wasn't tested in HSE06. In r²SCAN a vibration at Γ is imaginary, at 38i cm⁻¹.", "The remaining notes are on the crystal's structure and ground state.", "The magnetic order is undecided, since the lowest states are too close to rank with confidence.", "The gap depends on the order: in r²SCAN and on the same k-points, another state, with opposed spins and no net moment, has a gap that is 0.06 eV wider.", "Without a U, the gap in r²SCAN of a compound with moments on an open d shell can be several times too narrow."]}, "run_times": {"this_property": ["HSE06 single point (22 atoms, 8 k-points, spin-polarised): 18 s on 16 vCPUs (AMD EPYC).", "HSE06 DFPT permittivity and Born charges with their ground state (22 atoms, 8 k-points, further k-points of its own for the field's response, spin-polarised): 3.2 min on 32 vCPUs (AMD EPYC).", "Together these used 1.8 vCPU-hours."]}}